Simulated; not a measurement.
{"formula": "V2O5", "space_group": "Pnma", "property": "point defect", "of": {"defect": "Cl on O's site", "site": ["O", "4c", 0.2882, 0.25, 0.8826]}, "method": {"name": "HSE06 supercell at one k-point, with the atoms held where r²SCAN+rVV10 left them after a search in PBEsol, and corrected for its size", "program": "VASP 6.6.1, with our DFT code for the band gap and the permittivities, and pydefect 0.10.1 for the correction", "known_error": "Twenty donors' levels were 0.13 eV from measured ones on average, but the eight deeper than 0.1 eV were 0.3 off and the worst 1.2."}, "notes": ["Charges from +1 to −1 were calculated, in a supercell of 84 atoms whose images lie 9.8 Å apart. There, at one mean-value k-point, away from Γ, VASP relaxed nine defect structures with PBEsol, and then, with r²SCAN+rVV10, the best at each charge that the defect held. A relaxation stops, often at its first step in the second functional, once it is predicted to gain under 4 meV more in the first or 8 meV in the second, and that gain is counted. One that runs out of steps may have up to 50 meV left. The size correction (after Kumagai and Oba) uses a static permittivity of 7 to 21 by axis. Of three sites it is on the one that is lowest at a charge of +1, by 0.74 and 1.49 eV in PBEsol. Its other charges were started only there, and on another site its levels may differ. Of the five sites that O has, only three were calculated.", "Only the nearest neighbours are listed, so longer bonds may be left out.", "In such a compound of V, HSE06's gap may be too wide as well as too narrow, and the levels' depths err with it.", "The remaining notes are on the crystal's structure and ground state.", "In our tests on thirteen oxides of pentavalent V, the gap in r²SCAN was from 13% narrower than the measured one to 30% wider, and more often wider."], "caution": "Some of these results are doubtful; see the notes after them.", "values": {"host_band_gap_eV": 3.56, "stable_charges": [1, 0], "transition_levels": [{"charges": "+1/0", "above_valence_band_eV": 2.43, "below_conduction_band_eV": 1.13}]}, "structure": {"cell": {"a": 9.897, "b": 3.555, "c": 9.849}, "sites": [["V", "4c", 0.0703, 0.25, 0.1064], ["V", "4c", 0.374, 0.25, 0.0168], ["O", "4c", 0.0711, 0.25, 0.5372], ["O", "4c", 0.2441, 0.25, 0.1437], ["O", "4c", 0.2882, 0.25, 0.8826], ["O", "4c", 0.4359, 0.25, 0.544], ["O", "4c", 0.4955, 0.25, 0.2523]], "relaxed_in": "r²SCAN+rVV10", "starting_structure": "a calculated one from the Materials Project"}, "ground_state": {"method": "r²SCAN+rVV10", "program": "our DFT code", "energy_above_hull_meV_per_atom": 26, "magnetic_order": "none"}, "notes_on_the_results": {"notes": ["VASP then ran HSE06 on two of the defect's structures and on the perfect cell, with the atoms held. Those are the states that were stable in r²SCAN or might become so, and the hybrid hasn't tested any other charge. The valence-band top is the perfect cell's highest level, moved by r²SCAN's step from its k-point to the true top, and the gap of 3.6 eV is HSE06's by our DFT code.", "As the Fermi level rises through the gap, the defect's charge goes from +1 to 0. (+1/0) lies 2.43 eV above the valence-band top and 1.13 eV below the conduction-band bottom. No negative state was found to be stable in the gap.", "Counting from the valence-band top, the study from r²SCAN+rVV10's energies, in the same gap, has (+1/0) at 2.65 eV.", "At a charge of +1, it has 1 V at 2.15 Å, where O had 1 V at 1.57 Å. At a charge of 0, with one unpaired electron and 84% of the atoms' spin on one V, it has 1 V at 2.18 Å, where O had 1 V at 1.57 Å.", "At a charge of 0, HSE06 leaves a force of 2.2 eV/Å, net of any in the perfect cell, on an atom, so that state might gain up to some tenths of an eV by relaxing.", "The remaining notes are on the crystal's structure and ground state.", "The crystal lies 26 meV per atom above another structure of this formula, one from our own calculations in space group P4/n."]}, "run_times": {"this_property": ["Our DFT code, r²SCAN single point (28 atoms, 32 k-points): 16 s on 4 vCPUs (AMD EPYC).", "Our DFT code, r²SCAN single point (28 atoms, 108 k-points): 9 s on 16 vCPUs (AMD EPYC).", "Our DFT code, r²SCAN single point with band energies, 3 runs (28 atoms, 32 k-points): from 8 s (bands at 30 k-points) to 13 s (bands at 67 k-points) on 16 vCPUs (AMD EPYC), summing to 29 s.", "Our DFT code, r²SCAN single point with band energies (28 atoms, 72 k-points, bands at 4 k-points): 19 s on 4 vCPUs (AMD EPYC).", "Our DFT code, HSE06 single point with band energies (28 atoms, 32 k-points, bands at 2 k-points): 3.0 min on 16 vCPUs (AMD EPYC).", "Our DFT code, r²SCAN DFPT Γ-point phonons, permittivity and Born charges with their ground state (28 atoms, 40 k-points, further k-points of its own for the field's response): 83 s on 16 vCPUs (AMD EPYC).", "pydefect, finite-size charge corrections, 9 runs: 2 to 3 s each on 4 vCPUs, summing to 19 s.", "Its runs, timed or not, include those on the perfect crystal, and the semilocal search for the defect's structures."]}}